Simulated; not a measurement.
{"formula": "MoS2", "space_group": "P6_3/mmc", "property": "point defect", "of": {"defect": "As on Mo's site"}, "method": {"name": "DD-RSH-CAM supercell at one k-point, with the atoms relaxed from where r²SCAN+rVV10 left them after a search in PBEsol, and corrected for its size, with r²SCAN+rVV10's changes of energy in a larger supercell of 114 atoms", "program": "VASP 6.6.1, with our DFT code for the band gap and the permittivities, and pydefect 0.10.1 for the correction", "known_error": "This sort of defect wasn't checked systematically, but donors' levels deeper than 0.1 eV were 0.4 eV from measured ones on average, and anion vacancies' 0.2 eV; those tests had no larger supercell and no relaxation in the hybrid. This method failed a later check on impurities of many sorts, though it would have passed without the cases in Ge. It missed 6 of 24 measured levels, and we allowed at most a fifth. With each missed one put at a band edge, it was off by 19% of the gap on average, and a guess of mid-gap by 28%. That leaves out 82 more, which it hadn't settled or hadn't been run for. Of the 17 in hosts other than Ge it missed 3, and was off by 14%, against that guess's 25%."}, "notes": ["Charges from +1 to −3 were calculated, in a supercell of 54 atoms whose images lie 9.5 Å apart. There, at one mean-value k-point, away from Γ, VASP relaxed 21 defect structures with PBEsol, and then, with r²SCAN+rVV10, the best at each charge that the defect held. A relaxation stops, often at its first step in the second functional, once it is predicted to gain under 4 meV more in the first or 8 meV in the second, and that gain is counted. One that runs out of steps may have up to 50 meV left. The size correction (after Kumagai and Oba) uses a static permittivity of 5.8 to 14.8 by axis.", "Only the nearest neighbours are listed, so longer bonds may be left out."], "caution": "The crystal's structure or ground state is in some doubt; see the notes after the results.", "values": {"host_band_gap_eV": 1.47, "stable_charges": [0, -1], "transition_levels": [{"charges": "0/-1", "above_valence_band_eV": 0.36, "below_conduction_band_eV": 1.11}], "capture_of_a_carrier": {"charge_before": 0, "captures": "electron", "zero_phonon_line_eV": 1.11, "relaxation_energy_eV": 0.02, "mean_phonon_energy_meV": null, "huang_rhys_factor": null, "classical_barrier_to_nonradiative_capture_eV": null, "emission_peak_if_radiative_eV": 1.09, "emission_width_at_300_K_eV": 0.07}}, "structure": {"cell": {"a": 3.173, "c": 12.435}, "sites": [["Mo", "2c", "1/3", "2/3", 0.25], ["S", "4f", "1/3", "2/3", 0.6249]], "relaxed_in": "r²SCAN+rVV10", "starting_structure": "a measured one from the Crystallography Open Database"}, "ground_state": {"method": "r²SCAN+rVV10", "program": "our DFT code", "energy_above_hull_meV_per_atom": 0, "magnetic_order": "none"}, "notes_on_the_results": {"notes": ["VASP then relaxed the perfect cell and five of the defect's structures in DD-RSH-CAM, on the same lattice but without dispersion forces. The perfect cell's atoms moved by up to 0.02 Å, which gained 0.23 eV, and the defect's structures were given the same moves beforehand. The valence-band top is the perfect cell's highest level, moved by r²SCAN's step from its k-point to the true top. The gap of 1.47 eV is DD-RSH-CAM's by our DFT code on r²SCAN's structure, less the 0.01 eV by which relaxing narrowed it at the cell's k-point. DD-RSH-CAM's share of exact exchange falls from 100% at short range to 8% at long range, which is the inverse of the crystal's electronic permittivity, and is half way between at 0.3 Å. Where a band edge is made of d levels whose shell isn't full, DD-RSH-CAM's gap can be far too wide: by 1 to 3 eV in the monoxides from MnO to NiO (Liu et al., 2020, J. Phys.: Condens. Matter 32, 015502). In our tests it is 0.7 eV too wide in TiO₂, whose shell is empty, and in LiCoO₂, whose cobalt has no moment, it is 6.5 eV where HSE06 gives 4.2.", "With r²SCAN+rVV10, VASP also relaxed the states that are stable or nearly so in a larger supercell, of 114 atoms whose images lie 13.8 Å apart, and corrected them likewise. That changed their energies by −0.02 eV at +1, −0.10 eV at 0, −0.20 eV at −1 and −0.24 eV at −2. DD-RSH-CAM wasn't run in that cell, and its energies at those charges are given the same changes.", "As the Fermi level rises through the gap, the defect's charge goes from 0 to −1. (0/−1) lies 0.36 eV above the valence-band top and 1.11 eV below the conduction-band bottom. No positive state was found to be stable in the gap (though the crossing (+1/0) lies only 0.39 eV inside the valence band).", "Counting from the valence-band top, the study from r²SCAN+rVV10's energies, in HSE06's gap of 1.5 eV, has (0/−1) at 0.37 eV; (−1/−2) at 1.38 eV. That puts (0/−1) 1.10 eV and (−1/−2) 0.10 eV below HSE06's conduction-band bottom.", "At a charge of 0, with one unpaired electron and 83% of the atoms' spin on four Mo, it has 6 S at 2.39 to 2.47 Å, where Mo had 6 S at 2.39 Å. At a charge of −1, it has 6 S at 2.36 to 2.59 Å, where Mo had 6 S at 2.39 Å.", "The defect's own relaxation in DD-RSH-CAM gained 0.01 eV at +1, 0.02 eV at 0, 0.02 eV at −1, 0.01 eV at −2 and 0.01 eV at −3.", "At a charge of 0 the defect can capture an electron from the conduction-band bottom, which frees 1.11 eV. The atoms then move, by 1.8 amu^½ Å in mass-weighted distance, and give 0.02 eV to phonons, so the emission peaks at 1.09 eV. They relax too little within the cell for the phonons' energy to be told from noise, but by a classical estimate the band is 0.07 eV wide at half its height at 300 K. As it came, that energy is 52 meV, for a Huang–Rhys factor of 0.3, which is only for information. The two states' parabolas cross 18.6 eV up, which is the classical barrier to capture without light. Any error in DD-RSH-CAM's gap passes into these energies. With so little relaxation the barrier can't be told from noise either. This hybrid's light wasn't checked against measurement.", "The functionals r²SCAN+rVV10, HSE06 and DD-RSH-CAM agree that this defect can turn negative (an acceptor level), but not on its charges: in r²SCAN+rVV10 it is stable at a charge of 0, −1 and −2; in HSE06 and DD-RSH-CAM at 0 and −1. A level counts here however deep it is, and needn't dope the crystal. The one level that can be compared is (0/−1): r²SCAN+rVV10, HSE06 and DD-RSH-CAM put it 25%, 24% and 24% of the way up their gaps, and differ by 1% of the gap. These results aren't independent: each hybrid starts from r²SCAN+rVV10's structures and spins and tries no other charge, and r²SCAN+rVV10 takes HSE06's band edges.", "Across a series of dopants on Mo's site in this crystal, r²SCAN+rVV10, HSE06 and DD-RSH-CAM agree on the trend of the levels that all three give as values. Among 20 dopants, 224 pairs of those levels have the same charges and lie at least 5% of the gap apart in some functional, and all three put 224 of these pairs in the same order. That leaves out any level that one of them doesn't settle, on which they may agree less. On whether a dopant can turn positive, negative, both or neither anywhere in the gap, they agree for 19 of the 20 whose stable charges all three give.", "The remaining notes are on the crystal's structure and ground state.", "At its size, the gap in r²SCAN+rVV10 is typically 20 to 40% too narrow, by our tests, and can be under half the real one."]}, "run_times": {"this_property": ["Our DFT code, r²SCAN DFPT permittivity and Born charges with their ground state (6 atoms, 243 k-points, further k-points of its own for the field's response): 32 s on 4 vCPUs (Intel Xeon).", "Our DFT code, RPA@r²SCAN dielectric matrix at one q-point with its ground state (6 atoms, 9 k-points, 973 empty bands, 150 eV screening cutoff): 5 s on 16 vCPUs (AMD EPYC).", "Our DFT code, DD-RSH-CAM single point (6 atoms, 243 k-points): 16 s on 16 vCPUs (AMD EPYC).", "Our DFT code, DD-RSH-CAM's screened stand-in single point with band energies (6 atoms, 243 k-points, bands at 4 k-points): 43 s on 16 vCPUs (AMD EPYC).", "Our DFT code, r²SCAN single point, 2 runs (6 atoms): 4 s (98 k-points) and 9 s (432 k-points) on 4 vCPUs (Intel Xeon).", "Our DFT code, r²SCAN single point with band energies, 4 runs (6 atoms): from 7 s (98 k-points, bands at 8 k-points) to 11 s (98 k-points, bands at 79 k-points) on 4 vCPUs (Intel Xeon), summing to 34 s.", "Our DFT code, HSE06 single point with band energies (6 atoms, 243 k-points, bands at 4 k-points): 47 s on 16 vCPUs (Intel Xeon).", "Our DFT code, r²SCAN DFPT Γ-point phonons, permittivity and Born charges with their ground state (6 atoms, 243 k-points, further k-points of its own for the field's response): 12 s on 16 vCPUs (Intel Xeon).", "pydefect, finite-size charge corrections, 31 runs: 2 to 3 s each on 4 vCPUs (AMD EPYC), summing to 81 s.", "Its runs, timed or not, include those on the perfect crystal, and the semilocal search for the defect's structures."]}}